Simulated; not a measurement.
{"formula": "AgCoF3", "space_group": "P-1", "property": "band gap", "method": {"name": "HSE06, without phonons or spin–orbit coupling", "program": "dft", "known_error": "In our tests on 44 magnetic insulators of 3d metals, HSE06 missed the measured gap, mostly an edge of absorption, by 0.7 eV on average, and was usually too wide."}, "notes": ["The least direct gap is taken within one spin.", "HSE06's band edges were sought on its k-mesh, at points where the ground state's bands lie at or near their edges, and where its own levels pointed to a narrower gap. So a place that symmetry doesn't fix is usually taken from those bands, and is only rough.", "Excitations within a partly filled d shell can absorb light far below this gap.", "Coordinates of k are in the reciprocal axes of the conventional cell.", "The remaining notes are on the crystal's structure and ground state.", "The crystal's structure is within 0.1 Å of space group R-3.", "r²SCAN+U can choose the wrong magnetic order, or give one to a crystal that really has none.", "With a U, an order of the d orbitals can distort a crystal far more than it really does."], "caution": "The crystal's structure or ground state is in some doubt; see the notes after the results.", "structure": {"cell": {"a": 5.379, "b": 5.397, "c": 6.305, "alpha": 65.3, "beta": 65.14, "gamma": 60.15}, "sites": [["Ag", "2i", 0.1412, 0.1459, 0.0667], ["Co", "2i", 0.338, 0.337, 0.4862], ["F", "2i", 0.0608, 0.6977, 0.2939], ["F", "2i", 0.3084, 0.5432, 0.7109], ["F", "2i", 0.4595, 0.0609, 0.2875]], "relaxed_in": "r²SCAN+U (U = 2.3 eV on Co)", "starting_structure": "a calculated one from the Alexandria database"}, "values": {"band_gap_eV": 2.79, "gap_type": "between opposite spins", "valence_top_at": "near k = (0.26, 0.09, 0.49)", "conduction_bottom_at": "Γ", "least_direct_gap_eV": 3.01, "least_direct_gap_at": "Γ", "sizes_of_the_largest_moments_within_atomic_spheres_μB": {"Co": 2.65}}, "ground_state": {"method": "r²SCAN+U", "program": "dft", "energy_above_hull_meV_per_atom": 40, "band_gap_eV": 1.73, "magnetic_order": "ferromagnetic", "kind_of_order_is_decided_in_this_method": false}, "notes_on_the_results": {"notes": ["The valence top is in the minority spin, and the conduction bottom in the other.", "The remaining notes are on the crystal's structure and ground state.", "The crystal's relaxation began in space group R-3 with 10 atoms in the primitive cell, and didn't keep that symmetry.", "The crystal lies 40 meV per atom above another structure of this formula, one from our own calculations in space group C2/c.", "The magnetic order is undecided, since the lowest states are too close to rank with confidence.", "The gap depends on the order: in r²SCAN+U and on the same k-points, another state, with opposed spins and no net moment, has a gap that is 0.12 eV wider."]}, "run_times": {"this_property": ["HSE06 single point with band energies (10 atoms, 60 k-points, bands at 7 k-points, spin-polarised): 59 s on 16 vCPUs (AMD EPYC)."]}}